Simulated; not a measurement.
{"formula": "Li2VO(P2O7)", "space_group": "P2_1/c", "property": "orbital make-up of the electronic states", "method": {"name": "r²SCAN+U (U = 1 eV on V), with Löwdin's projections of the states", "program": "our DFT code", "known_error": "In our tests on eleven compounds of Cr to Ni, VASP's U, which acts on other orbitals than our DFT code's, gave the d states 1 to 9 points more of the valence edge, in one made the lowest empty state another band's, and moved the d states' centre up by up to 0.4 eV and the anion's p down by up to 0.6 in the five where those were compared, while another choice of orbitals often changes a share by 10 to 60% of itself."}, "notes": ["Our DFT code projects the states on free atoms' orbitals, made orthogonal by Löwdin's method, and our own script averages over energy, so counts and shares are approximate.", "A shell's centre is the mean energy of the middle 80% of its filled states, over all its element's atoms, and its marks are the means around their 10% and 90% points. Its count includes its share of the bonds, so a formally empty shell has one too.", "What a shell has below the lowest energy that is counted, as in the 2s bands of N, O and F, is left out, so its count can be short.", "Energies are from the valence-band top, and states are counted down to −12 eV. A shell may have gaps between its marks, so its centre is a mean and needn't be a level. Weight in a distant band can pull a mark far out, and the centre too.", "The U lowers the filled states of the shell that it acts on and raises the empty ones, so these figures depend on its size.", "The shares of the highest filled and the lowest empty state are means over any states that are degenerate with them. Those within 0.3 eV can differ, since a flatter band nearby can outweigh that state.", "The rest of the states lies in shells that aren't named, such as most elements' outer s, or in no orbital, as between the atoms. Most metals' empty p shells aren't projected on, so their neighbours' counts and shares take in part of that weight.", "The remaining notes are on the crystal's structure and ground state.", "r²SCAN+U can choose the wrong magnetic order, or give one to a crystal that really has none.", "A U can give moments to a compound with one d electron that really has none, as it does the metal SrVO₃, and VO₂, whose ions really pair."], "caution": "The crystal's structure or ground state is in some doubt; see the notes after the results.", "values": {"filled_shells": {"V 3d": {"electrons_per_atom": 3.0, "centre_eV": -3.06, "lower_mark_eV": -6.4, "upper_mark_eV": 0.0}, "P 3p": {"electrons_per_atom": 1.1, "centre_eV": -6.47, "lower_mark_eV": -9.8, "upper_mark_eV": -3.6}, "O 2p": {"electrons_per_atom": 5.0, "centre_eV": -3.98, "lower_mark_eV": -7.5, "upper_mark_eV": -1.9}}, "shares_within_0.3_eV_of_the_valence_band_top_percent": {"V 3d": 75, "O 2p": 22, "P 3p": 1, "the rest": 2}, "shares_within_0.3_eV_of_the_conduction_band_bottom_percent": {"V 3d": 70, "O 2p": 26, "P 3p": 1, "the rest": 4}, "shares_of_the_highest_filled_state_percent": {"V 3d": 72, "O 2p": 25, "P 3p": 1, "the rest": 2}, "shares_of_the_lowest_empty_state_percent": {"V 3d": 71, "O 2p": 23, "P 3p": 1, "the rest": 5}}, "structure": {"cell": {"a": 7.442, "b": 12.5, "c": 6.177, "beta": 97.9}, "sites": [["Li", "4e", 0.0571, 0.1142, 0.4581], ["Li", "4e", 0.4038, 0.2429, 0.2997], ["V", "4e", 0.2745, 0.581, 0.7527], ["P", "4e", 0.1371, 0.1426, 0.9661], ["P", "4e", 0.3299, 0.5247, 0.2624], ["O", "4e", 0.0278, 0.6428, 0.7108], ["O", "4e", 0.1209, 0.0734, 0.1625], ["O", "4e", 0.1993, 0.5366, 0.0479], ["O", "4e", 0.2135, 0.2466, 0.5171], ["O", "4e", 0.278, 0.5992, 0.436], ["O", "4e", 0.3001, 0.0944, 0.8433], ["O", "4e", 0.4006, 0.6814, 0.8382], ["O", "4e", 0.4733, 0.0322, 0.2715]], "relaxed_in": "r²SCAN+U (U = 1 eV on V)", "starting_structure": "a calculated one from the Materials Project"}, "ground_state": {"method": "r²SCAN+U", "program": "our DFT code", "energy_above_hull_meV_per_atom": 33, "magnetic_order": "antiferromagnetic"}, "notes_on_the_results": {"notes": ["The remaining notes are on the crystal's structure and ground state.", "The electrons with a U may settle in several states, and this is the lowest that a search found in this cell."]}, "run_times": {"this_property": ["Our DFT code, r²SCAN+U single point with density of states (52 atoms, 48 k-points, 360-point k-mesh for the density of states, spin-polarised): 5.4 min on 16 vCPUs (AMD EPYC)."]}}